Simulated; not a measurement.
{"formula": "Cu4AgZn8", "space_group": "I4/mmm", "property": "plasma frequency and Fermi velocity", "method": {"name": "r²SCAN", "program": "The DFT code and BoltzTraP2 26.3.1", "known_error": "In our tests on 28 metals, its plasma frequencies missed the measured ones by 13% in the median and were mostly too high, most of all in the magnets Fe and FeSn, at 1.7 and 2.6 times the measured."}, "notes": ["BoltzTraP2 interpolated the bands from 1881 irreducible k-points. The sums over the Fermi surface are at 300 K, without spin–orbit coupling. The plasma frequency is Drude's, unscreened. All electrons are taken to have one mean free path λ, which isn't calculated. Correlations that make electrons heavier are left out."], "values": {"plasma_frequency_eV": 5.67, "rms_fermi_velocity_1e5_m_per_s": 9.22, "resistivity_times_mean_free_path_1e-16_ohm_m2": 15.0, "lowest_plasma_frequency_eV": 5.5, "highest_plasma_frequency_eV": 5.75, "resistivity_times_mean_free_path_along_best_axis_1e-16_ohm_m2": 14.9, "resistivity_times_mean_free_path_along_worst_axis_1e-16_ohm_m2": 15.4}, "structure": {"cell": {"a": 8.495, "c": 4.938}, "sites": [["Cu", "8f", 0.25, 0.25, 0.25], ["Ag", "2a", 0, 0, 0], ["Zn", "8i", 0.3389, 0, 0], ["Zn", "8j", 0.285, 0.5, 0]], "relaxed_in": "r²SCAN", "starting_structure": "a calculated one from the Alexandria database"}, "ground_state": {"method": "r²SCAN", "program": "dft", "energy_above_hull_meV_per_atom": 38, "magnetic_order": "none"}, "notes_on_the_results": {"notes": ["The plasma frequency is 5.75 eV in the ab plane and 5.50 along c, with a root mean square of 5.67. On their own k-mesh, these sums have 0.20 states per eV and atom at the Fermi level.", "The resistivity times λ is 14.9 × 10⁻¹⁶ Ω m² in the ab plane and 15.4 along c, with a harmonic mean of 15.0."]}, "run_times": {"this_property": ["r²SCAN single point with band energies (13 atoms, 256 k-points, bands at 51 k-points): 16 s on 4 vCPUs (AMD EPYC).", "r²SCAN single point with band energies, 9 runs (13 atoms, 256 k-points): from 12 s (bands at 120 k-points) to 37 s (bands at 940 k-points) on 16 vCPUs (AMD EPYC), summing to 3.6 min.", "BoltzTraP2, band interpolation and Boltzmann transport, 5 runs (13 atoms, 6 bands): from 14 s (120 irreducible k-points) to 47 s (1,881 irreducible k-points) on 4 vCPUs (AMD EPYC), summing to 2.0 min.", "Together these used 67 vCPU-minutes."]}}